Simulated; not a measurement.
{"property": "migration barrier of a dopant or an impurity", "host": "Ni", "host_structure": "fcc", "guest": "Pd", "defect": "Pd on a site of Ni, paired with a vacancy of Ni", "definition": "The highest point of the lowest path that was found on which the guest can travel without end in at least one direction, counted from the defect's lowest form (a form is a relaxed local minimum). As for diffusion in equilibrium, the path needn't pass through that form, though a guest that starts there has to get out of it first. Only paths on which the vacancy stays within 3.5 Å of the guest's site count, so the path has any way that the vacancy needs round the guest as well as their exchange. It leaves out the energy to form the vacancy.", "method": "Plane-wave PAW DFT in our DFT code, on the host's r²SCAN lattice, with the supercell fixed and all atoms free. Forms were relaxed from many starts and joined by climbing-image elastic bands, in r²SCAN at 420 eV, in 108 sites with 2×2×2 k-points. In all it took 13 relaxations and 8 bands in r²SCAN. r²SCAN's barrier is from single points on the deciding structures, at 520 eV with 5×5×5 k-points. The moments were free, from one start in which none was reversed. There is no zero-point, thermal, spin–orbit or added dispersion term.", "known_errors": "r²SCAN missed 10 measured activation energies of solutes in Cu and Al by 0.23 eV on average (at worst 0.56 too low). No other host was checked. The search can miss a lower form or path. A second one, with other random starts and twice the effort, moved 3 of 97 barriers by over 0.1 eV. VASP, on the same structures, came within 0.02 eV of 18 r²SCAN barriers of closed-shell defects in hosts with a gap, on average, and 0.11 at worst.", "migration_barrier_eV": {"r2SCAN": 1.23}, "r2SCAN_barrier_is_for_travel": "in all three dimensions", "highest_hop_in_which_the_guest_moves": {"top_over_the_lowest_form_eV": {"r2SCAN": 1.23}, "top_over_its_own_lower_end_in_r2SCAN_as_relaxed_eV": 1.14}, "diffusion_by_thermal_vacancies": {"about": "The activation energy is the formation energy, less the binding (positive if they attract), plus the migration barrier, all in r²SCAN.", "r2SCAN_vacancy_formation_eV": 1.52, "r2SCAN_binding_of_the_lowest_pair_eV": 0.15, "r2SCAN_activation_energy_eV": 2.59}, "directions": {"about": "These are r²SCAN's as relaxed, and those by extent count from form A. Directions and planes are in the conventional cell, and stand for their equivalents, which together may span more dimensions than one path does. All but the lowest had a lighter search, and so are upper bounds.", "r2SCAN_barriers_by_extent_of_travel_eV": {"in all three dimensions": 1.14}}, "path": {"about": "Structures and energies here are r²SCAN's as relaxed, before the final single points, and energies count from form A. A letter stands for all of a form's copies by symmetry, and a hop may be taken either way. Up to five of the lowest forms are listed, with those on the path. Other atoms than those named may lie well off their sites.", "forms": {"A": {"r2SCAN_energy_eV": 0.0, "is": "Pd on a site of Ni, with a site of Ni empty 2.5 Å from its own. Nearest to the guest are 11 Ni at 2.47 to 2.58 Å."}, "B": {"r2SCAN_energy_eV": 0.14, "is": "Pd on a site of Ni, with a site of Ni empty 3.5 Å from its own. Nearest to the guest are 12 Ni at 2.50 to 2.52 Å."}}, "hops": [{"hop": 1, "between": ["A", "B"], "largest_moves": "Ni by 2.4 Å", "r2SCAN_energies_along_it_eV": [0.0, 0.27, 0.92, 1.13, 0.93, 0.42, 0.14]}, {"hop": 2, "between": ["A", "A"], "largest_moves": "Pd by 2.2 Å", "r2SCAN_energies_along_it_eV": [0.0, 0.23, 0.9, 1.14, 0.85, 0.22, 0.0], "is_the_highest": true}], "a_sequence_of_hops_that_repeats": [1, 1, 2], "at_the_highest_saddle": "Nearest to the guest are 4 Ni at 2.35 Å and 4 Ni at 2.69 Å."}, "r2SCAN_as_relaxed_by_sites_in_the_supercell_eV": {"108": 1.14}, "structures": {"about": "The cells are the host's r²SCAN ones. The atoms are those within 4.5 Å of the guest, in Å from it, as r²SCAN relaxed them. The saddle needn't lie beside the lowest form.", "space_group": "Fm-3m (225)", "conventional_cell_ang": [[3.478, 0.0, 0.0], [0.0, 3.478, 0.0], [0.0, 0.0, 3.478]], "supercell_ang": [[0.0, -10.433, 0.0], [-10.433, 0.0, 0.0], [0.0, 0.0, -10.433]], "lowest_form": ["Pd 0.00 0.00 0.00", "Ni 0.06 1.71 1.78", "Ni -1.71 -0.06 1.78", "Ni 0.06 1.71 -1.78", "Ni -1.71 -0.06 -1.78", "Ni 1.83 1.71 0.00", "Ni -1.71 -1.83 0.00", "Ni 1.83 -0.06 1.76", "Ni 1.83 -0.06 -1.77", "Ni 0.06 -1.83 -1.77", "Ni 0.06 -1.83 1.76", "Ni 1.82 -1.82 0.00", "Ni -3.38 -0.05 0.00", "Ni 0.05 3.38 0.00", "Ni 0.07 -0.07 3.48", "Ni 0.07 -0.07 -3.48", "Ni 3.55 -0.07 0.00", "Ni 0.07 -3.55 0.00", "Ni -3.39 1.67 1.72", "Ni -1.67 3.39 1.72", "Ni -1.67 3.39 -1.72", "Ni -3.39 1.67 -1.72", "Ni -1.67 1.67 3.48", "Ni -1.67 1.67 -3.48", "Ni 1.81 3.41 1.74", "Ni -3.41 -1.81 1.74", "Ni 1.81 3.41 -1.74", "Ni -3.41 -1.81 -1.74", "Ni 1.82 1.67 3.49", "Ni -1.67 -1.82 3.49", "Ni 1.82 1.67 -3.49", "Ni -1.67 -1.82 -3.49", "Ni 3.56 1.67 1.74", "Ni -1.67 -3.56 1.74", "Ni 3.56 1.67 -1.74", "Ni -1.67 -3.56 -1.74", "Ni 1.81 -1.81 3.48", "Ni 1.81 -1.81 -3.48", "Ni 1.81 -3.55 1.74", "Ni 3.55 -1.81 1.74", "Ni 3.55 -1.81 -1.74", "Ni 1.81 -3.55 -1.74"], "highest_saddle": ["Pd 0.00 0.00 0.00", "Ni 0.94 0.94 -1.94", "Ni -0.94 -0.94 -1.94", "Ni 0.94 0.94 1.94", "Ni -0.94 -0.94 1.94", "Ni 0.86 2.55 0.00", "Ni -2.55 -0.86 0.00", "Ni -0.86 -2.55 0.00", "Ni 2.55 0.86 0.00", "Ni -0.86 2.57 -1.73", "Ni -0.86 2.57 1.73", "Ni 2.58 -0.86 -1.73", "Ni 2.57 -0.86 1.73", "Ni -2.58 0.86 -1.73", "Ni -2.58 0.86 1.73", "Ni 0.86 -2.58 -1.73", "Ni 0.86 -2.58 1.73", "Ni -2.57 2.57 0.00", "Ni 2.57 -2.57 0.00", "Ni -0.88 0.88 -3.51", "Ni 0.88 -0.88 -3.51", "Ni -0.88 0.88 3.51", "Ni 0.88 -0.89 3.51", "Ni 2.62 2.62 1.75", "Ni 2.62 2.62 -1.75", "Ni -2.62 -2.62 1.75", "Ni -2.62 -2.62 -1.75", "Ni -0.86 4.32 0.00", "Ni 4.32 -0.86 0.00", "Ni -4.32 0.86 0.00", "Ni 0.86 -4.32 0.00", "Ni 0.88 2.65 -3.52", "Ni 0.88 2.65 3.52", "Ni 2.65 0.88 -3.52", "Ni 2.65 0.88 3.52", "Ni -2.66 -0.88 -3.52", "Ni -0.88 -2.66 -3.52", "Ni -2.65 -0.88 3.52", "Ni -0.88 -2.66 3.52"]}, "warnings_in_any_run_including_those_set_aside": {"cutoff_below_recommended": "The cutoff of 420 eV is below the recommended 500 eV.", "neb_electronic_states": "The barrier may be based on energies from two different electronic states."}, "run_times": ["a stretch of the search, which is many r²SCAN relaxations and elastic bands, in our DFT code, 2 runs (107 atoms): 846 to 6,845 s each on 32 vCPUs (AMD EPYC).", "r²SCAN single point, at the higher cutoff and on the finer mesh, in our DFT code, 4 runs (107 atoms): 188 to 236 s each on 16 vCPUs (AMD EPYC).", "r²SCAN single point, at the higher cutoff and on the finer mesh, in our DFT code, 8 runs (107 atoms): 944 to 1,807 s each on 32 vCPUs (AMD EPYC, Intel Xeon).", "r²SCAN relaxation and single point of a cell without the pair, in our DFT code, 3 runs (107 to 108 atoms): 285 to 460 s each on 16 vCPUs (AMD EPYC).", "r²SCAN relaxation and single point of a cell without the pair, in our DFT code, 6 runs (107 to 108 atoms): 862 to 1,675 s each on 32 vCPUs (AMD EPYC, Intel Xeon)."]}